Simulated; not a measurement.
{"formula": "MgHgSi2P4", "space_group": "I-4", "property": "point defect", "of": {"defect": "C on P's site"}, "method": {"name": "DD-RSH-CAM supercell at one k-point, with the atoms held where r²SCAN left them after a search in PBEsol, and corrected for its size", "program": "VASP 6.6.1, with our DFT code for the band gap and the permittivities, and pydefect 0.10.1 for the correction", "known_error": "Four deep acceptors' levels were 0.4 to 1.2 eV deeper than measured."}, "notes": ["Charges from +1 to −1 were calculated, in a supercell of 48 atoms whose images lie 10.4 Å apart. There, at one mean-value k-point, away from Γ, VASP relaxed ten defect structures with PBEsol, and then, with r²SCAN, the best at each charge that the defect held. A relaxation stops, often at its first step in the second functional, once it is predicted to gain under 4 meV more in the first or 8 meV in the second, and that gain is counted. One that runs out of steps may have up to 50 meV left. The size correction (after Kumagai and Oba) uses a static permittivity of 12.2 to 13.0 by axis.", "VASP then ran DD-RSH-CAM on three of the defect's structures and on the perfect cell, with the atoms held. Those are the states that were stable in r²SCAN or might become so, and the hybrid hasn't tested any other charge. The valence-band top is the perfect cell's highest level, moved by r²SCAN's step from its k-point to the true top, and the gap of 2.2 eV is DD-RSH-CAM's by our DFT code. These values leave out spin–orbit coupling, which hardly changes the ground state's gap. DD-RSH-CAM's share of exact exchange falls from 100% at short range to 10% at long range, which is the inverse of the crystal's electronic permittivity, and is half way between at 0.4 Å.", "Only the nearest neighbours are listed, so longer bonds may be left out.", "The remaining notes are on the crystal's structure and ground state.", "The gap in r²SCAN is typically 20 to 30% too narrow, by our tests."], "caution": "Some of these results are doubtful; see the notes after them.", "structure": {"cell": {"a": 5.675, "c": 10.427}, "sites": [["Mg", "2a", 0, 0, 0], ["Hg", "2c", 0, 0.5, 0.25], ["Si", "2b", 0, 0, 0.5], ["Si", "2d", 0, 0.5, 0.75], ["P", "8g", 0.2064, 0.7467, 0.6231]], "relaxed_in": "r²SCAN", "starting_structure": "a calculated one from the Open Quantum Materials Database"}, "values": {"host_band_gap_eV": 2.23, "stable_charges": null, "transition_levels": [{"charges": "+1/-1", "above_valence_band_eV": null, "below_conduction_band_eV": null}]}, "ground_state": {"method": "r²SCAN", "program": "our DFT code", "energy_above_hull_meV_per_atom": 0, "magnetic_order": "none"}, "notes_on_the_results": {"notes": ["As the Fermi level rises through the gap, the defect's charge seems to go from +1 to −1. (+1/−1) isn't settled: at a charge of 0, the search for a trapped hole found only one that has at most a quarter of its orbital on any one atom, and whose depth this method can't give. Whatever that state's energy, the charges +1 and −1 cross 0.56 eV above the valence-band top and 1.67 eV below the conduction-band bottom, so the acceptor level is at least that deep. The charge of +1 may not be stable at all, since the state at a charge of 0 may lie lower.", "Counting from the valence-band top, the study from r²SCAN's energies, in HSE06's gap of 2.2 eV, has (+1/−1) unsettled at 0.48 eV.", "At a charge of −1, it has 2 Si at 1.85 Å, 1 Mg at 2.22 Å and 1 Hg at 2.31 Å, where P had 2 Si at 2.25 Å, 1 Mg at 2.53 Å and 1 Hg at 2.57 Å. At a charge of +1, it has 2 Si at 1.90 Å, 1 P at 1.92 Å and 1 Mg at 2.26 Å, where P had 2 Si at 2.25 Å, 1 Mg at 2.53 Å and 1 Hg at 2.57 Å (of which 1 Hg is now 3.90 Å away), and lies 0.9 Å off the site, and one P atom has moved 0.9 Å towards the defect's site.", "These further numbers aren't settled. By DD-RSH-CAM's own states, at +1, 0 and −1, (0/−1) lies 0.75 eV inside the valence band."]}, "run_times": {"this_property": ["Our DFT code, r²SCAN DFPT permittivity and Born charges with their ground state (8 atoms, 5×5×5 k-mesh, further k-points of its own for the field's response): 16 s on 16 vCPUs (AMD EPYC).", "Our DFT code, RPA@r²SCAN dielectric matrix at one q-point with its ground state (8 atoms, 4 k-points, 700 empty bands, 150 eV screening cutoff): 11 s on 16 vCPUs (AMD EPYC).", "Our DFT code, DD-RSH-CAM single point (8 atoms, 4×4×4 k-mesh): 30 s on 16 vCPUs (AMD EPYC).", "Our DFT code, DD-RSH-CAM's screened stand-in single point with band energies (8 atoms, 4×4×4 k-mesh, bands at 6 k-points): 62 s on 16 vCPUs (AMD EPYC).", "Our DFT code, r²SCAN single point (8 atoms, 4×4×4 k-mesh): 7 s on 4 vCPUs (AMD EPYC).", "Our DFT code, HSE06 single point with band energies (8 atoms, 4×4×4 k-mesh, bands at 6 k-points): 59 s on 16 vCPUs (AMD EPYC).", "Our DFT code, r²SCAN single point with band energies (8 atoms, 5×5×5 k-mesh, bands at 4 k-points): 7 s on 4 vCPUs (AMD EPYC).", "Our DFT code, r²SCAN DFPT Γ-point phonons, permittivity and Born charges with their ground state (8 atoms, 5×5×5 k-mesh, further k-points of its own for the field's response): 32 s on 16 vCPUs (AMD EPYC).", "pydefect, finite-size charge corrections, 16 runs: 2 to 3 s each on 4 vCPUs, summing to 36 s.", "Its runs, timed or not, include those on the perfect crystal, and the semilocal search for the defect's structures."]}}